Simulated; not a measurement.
{"subject": "2H-WSe₂ with As on 1% of the Se sites (3.2×10²⁰ cm⁻³)", "series": ["Dopants on 1% of the Se sites of 2H-WSe₂ (3.2×10²⁰ cm⁻³)", "As on Se in 2H-WSe₂"], "host": {"name": "2H-WSe₂", "space_group": "P6_3/mmc", "conventional_vectors_ang": {"a": [3.3, 0.0, 0.0], "b": [-1.65, 2.858, 0.0], "c": [0.0, 0.0, 13.151]}, "about": "Its lattice was relaxed beforehand in our DFT code, with r²SCAN+rVV10. It's the bulk layered crystal, and not a monolayer. Where the cell has several layers, only one holds a dopant.", "conduction_edge_at": "0.54 of the way from Γ to K", "valence_edge_at": "Γ"}, "cell": {"about": "One neutral dopant in a periodic cell with the undoped lattice, so the dopants form an ordered array, all of them substitutional, with no pairs, clusters or compensating defects. It doesn't show whether so much can be dissolved, or how much of it would be active in a real sample. In particular, one neutral dopant can't form a negative DX centre by taking another's electron.", "formula": "W50Se99As", "nearest_dopants_apart_ang": 13.2, "vectors_ang": [[0.0, 0.0, 13.151], [16.5, 0.0, 0.0], [8.25, 14.29, 0.0]]}, "structure": {"method": "r²SCAN+rVV10 in VASP 6.6.1 (our patched build), on a k-mesh of 3×3×3, through Γ, with our own optimiser. PBEsol first relaxed 6 starts with no symmetry in a cell of 72 atoms: the dopant on its site, with its neighbours moved out or in, with a bond broken in either of two ways, and shaken. r²SCAN+rVV10 then relaxed the lowest few there, each with the symmetry that it nearly had, and the best once more with no symmetry and a bond stretched. The lowest, and up to three others that might be lower at this concentration, were then relaxed in this cell. A form with less symmetry is taken only if it's lower by about 0.03 eV. In r²SCAN+rVV10, a dopant whose valence differs from the replaced atom's began with a moment, and unless one is given lost it, or was lower without it. A hybrid's own relaxation, which wasn't run, might trap a carrier that this leaves free.", "site": "Se site, beside 3 W", "point_group": "3m", "keeps_the_site's_symmetry": true, "dopant's_move_ang": 0.04, "bonds_ang": ["W 2.542", "W 2.542", "W 2.542"], "the_replaced_atom's_bonds_ang": ["W 2.533", "W 2.533", "W 2.533"], "atoms_near_the_dopant_ang": ["As 0.000 0.000 0.000", "W -1.637 -0.945 1.700", "W 0.000 1.890 1.700", "W 1.637 -0.945 1.700", "Se 1.645 2.850 0.037", "Se -1.645 -2.850 0.037", "Se 3.290 0.000 0.037", "Se 1.645 -2.850 0.037", "Se -3.290 0.000 0.037", "Se -1.645 2.850 0.037", "Se 0.000 0.000 3.377", "Se -1.648 -0.952 -3.195", "Se 0.000 1.903 -3.195", "Se 1.648 -0.952 -3.195", "W 3.307 1.909 1.699", "W 0.000 -3.819 1.699", "W -3.307 1.909 1.699"]}, "lattice_strain": {"no_result": "It's left out, as this cell's k-mesh is too coarse. "}, "bands": {"method": "Each method is a self-consistent run in VASP 6.6.1 (our patched build) on the structure above, with a Gaussian smearing of 0.08 eV and no spin–orbit coupling. Our own script unfolds its orbitals by projecting them on the host's Bloch states. A doped cell's band edge is where most of the weight of the host's edge state has gone, so the dopant's own states may lie in the gap beyond it. Where the dopant splits degenerate states, an edge or valley is the mean of those that fold onto one k-point of the cell. Changes are from the same cell with no dopant, and an edge's own shift is against the mean potential at the cores of the host's atoms beyond the dopant's neighbours. A share on an atom is that of the weight within all the atoms' spheres. Carriers count as free where over half of their orbital (or 35%, if that gives a whole number of them) lies on the host's few states nearest the edge, or nearly all on its nearest dozen, and the edge itself holds some. Two filled orbitals that share one such state evenly count as one. The plane waves reach 330 eV, with the PAW files As_GW, Se_GW and W_sv. The undoped host's Fermi surface for that many carriers comes from fine k-meshes of its primitive cell, in the same method, at 0 K, and gives the rigid bands' values. The unfolded band's shift and slope at 4 pairs of k-points then give the values with the dopant, and those with the same carriers in a uniform background in its place. Those points lie away from the array's Bragg planes, on HSE06's surface for the nearest of 0.5, 1, 2 or 3 carriers in the cell. An ordered array also slows an orbital just by mixing in the host's states that it folds nearby, as a random alloy wouldn't. So the slope is divided by that which the same mixture of up to 14 of the nearest would have in the rigid bands. The Fermi level and the edges keep the array's repulsion between those states, except among nearly level ones, whose mean is taken. The optical mass is ne²/ε₀ωp², with ωp unscreened, so a measured plasma edge lies lower by about √ε∞. It has no enhancement by phonons. None of these functionals has the carriers' dynamical screening, which narrows a real doped crystal's gap, and only the hybrid has part of their exchange.", "known_error": "The masses missed our check against measured plasma energies: for 10 pairs of host and dopant, HSE06's median error was 32%, and the meta-GGAs' 19 to 34%. In HSE06, Mo in In₂O₃ got no mass, and counts as a miss. P in Ge was within 1%, Sn in In₂O₃ about 10% too light, C in GaAs 45% too heavy, and Nb in SrTiO₃ 65% too light. Two labs' masses for Al in ZnO themselves differ by a factor of 1.8. The rise of the absorption edge, or of the Fermi level over the valence edge, missed our check: for 10 donors in oxides and GaN, HSE06's was always above the measured one, by a median of 0.24 eV, or 82%, and the meta-GGAs' by 0.23 to 0.29 eV. It had the right order in 39 of the 41 pairs of one lab's samples that differ by over 0.05 eV. The gap's narrowing by carriers missed our check: for Si in β-Ga₂O₃ and Zn in GaAs, HSE06 gave only about 12% of that inferred from measurements, and the meta-GGAs about 5%. In our tests on F in ZnO and Al in Si, a cutoff of 620 eV with finer grids moved the meta-GGAs' change of gap, Fermi level and mass by at most 1%. For Al in 54 atoms of Si, a finer k-mesh moved HSE06's by 3%, 1% and under 1%. The array's shape matters. For 147 dopants in two shapes of cell, scaled to one concentration, r²SCAN's change of gap differed by a median of 0.012 eV (28% of it), and for one in ten by over 0.04 eV, or more than its own size. Between two shapes of cell, for 120 donors and acceptors in r²SCAN, the dopant's effect on the Fermi level differed by a median of 0.006 eV (2% of its depth), and for one in ten by over 0.04 eV (9%). Its effect on the mass differed by under 4% of the mass for nine in ten. ", "r²SCAN, a meta-GGA": {"k_mesh": "3×3×3, through Γ", "spin": "It was run without spin.", "outcome": "Each dopant gives 1 free hole to the host's valence band, or 3.2×10²⁰ cm⁻³.", "undoped_gap_eV": 1.136, "gap_change_eV": -0.028, "conduction_edge": {"shift_eV": 0.015, "weight_kept_percent": 99, "on_the_dopant_percent": 0.1}, "valence_edge": {"shift_eV": 0.043, "weight_kept_percent": 96, "on_the_dopant_percent": 1.7}, "next_valleys": [{"band": "conduction", "at": "0.25 of the way from K to H", "from_the_edge_when_undoped_eV": 0.255, "change_eV": -0.002}, {"band": "valence", "at": "K", "from_the_edge_when_undoped_eV": 0.225, "change_eV": -0.014}], "free_holes": {"with_the_dopant": {"fermi_level_below_the_valence_edge_eV": 0.177, "fermi_level_below_the_conduction_edge_eV": 1.284, "optical_mass_in_electron_masses": 0.897, "unscreened_plasma_energy_eV": 0.704}, "undoped_in_a_uniform_background": {"gap_change_eV": 0.005, "fermi_level_below_the_valence_edge_eV": 0.199, "optical_mass_in_electron_masses": 0.854, "unscreened_plasma_energy_eV": 0.721}, "undoped_with_rigid_bands": {"fermi_level_below_the_valence_edge_eV": 0.2, "optical_mass_in_electron_masses": 0.851, "optical_mass_by_axis": {"across c": 0.811, "along c": 0.945}, "unscreened_plasma_energy_eV": 0.723, "states_at_the_fermi_level_per_eV_cm3": 2.5e+21}, "rigid_bands'_change_with_spin_orbit_coupling": {"fermi_level's_depth_eV": -0.033, "optical_mass_percent": -13}}, "band_at_the_fermi_surface": {"slope_over_the_undoped_band's": 0.95, "at_each_pair_of_k_points": [0.95, 0.95, 0.95, 0.95], "with_only_the_seven_nearest_put_down_to_the_array": 0.91, "with_the_array's_own_slowing": 0.76, "weight_kept_percent": 82, "on_the_dopant_percent": 3.3, "mostly_in_its_shell": "p", "on_the_replaced_atom_when_undoped_percent": 0.3}}, "TASK, a meta-GGA made for band gaps": {"k_mesh": "3×3×3, through Γ", "spin": "It was run without spin.", "outcome": "Each dopant gives 1 free hole to the host's valence band, or 3.2×10²⁰ cm⁻³.", "undoped_gap_eV": 1.395, "gap_change_eV": -0.035, "conduction_edge": {"shift_eV": 0.014, "weight_kept_percent": 99, "on_the_dopant_percent": 0.1}, "valence_edge": {"shift_eV": 0.049, "weight_kept_percent": 96, "on_the_dopant_percent": 1.6}, "next_valleys": [{"band": "conduction", "at": "0.25 of the way from K to H", "from_the_edge_when_undoped_eV": 0.186, "change_eV": -0.002}, {"band": "valence", "at": "K", "from_the_edge_when_undoped_eV": 0.222, "change_eV": -0.015}], "free_holes": {"with_the_dopant": {"fermi_level_below_the_valence_edge_eV": 0.185, "fermi_level_below_the_conduction_edge_eV": 1.545, "optical_mass_in_electron_masses": 0.847, "unscreened_plasma_energy_eV": 0.725}, "undoped_in_a_uniform_background": {"gap_change_eV": 0.002, "fermi_level_below_the_valence_edge_eV": 0.21, "optical_mass_in_electron_masses": 0.816, "unscreened_plasma_energy_eV": 0.738}, "undoped_with_rigid_bands": {"fermi_level_below_the_valence_edge_eV": 0.21, "optical_mass_in_electron_masses": 0.815, "optical_mass_by_axis": {"across c": 0.777, "along c": 0.902}, "unscreened_plasma_energy_eV": 0.739, "states_at_the_fermi_level_per_eV_cm3": 2.4e+21}}, "band_at_the_fermi_surface": {"slope_over_the_undoped_band's": 0.96, "at_each_pair_of_k_points": [0.96, 0.96, 0.96, 0.96], "with_only_the_seven_nearest_put_down_to_the_array": 0.93, "with_the_array's_own_slowing": 0.76, "weight_kept_percent": 81, "on_the_dopant_percent": 3.2, "mostly_in_its_shell": "p", "on_the_replaced_atom_when_undoped_percent": 0.3}}, "LAK, a meta-GGA made for gaps and bonding": {"k_mesh": "3×3×3, through Γ", "spin": "It was run without spin.", "outcome": "Each dopant gives 1 free hole to the host's valence band, or 3.2×10²⁰ cm⁻³.", "undoped_gap_eV": 1.201, "gap_change_eV": -0.031, "conduction_edge": {"shift_eV": 0.016, "weight_kept_percent": 99, "on_the_dopant_percent": 0.1}, "valence_edge": {"shift_eV": 0.047, "weight_kept_percent": 97, "on_the_dopant_percent": 1.5}, "next_valleys": [{"band": "conduction", "at": "0.25 of the way from K to H", "from_the_edge_when_undoped_eV": 0.26, "change_eV": -0.002}, {"band": "valence", "at": "K", "from_the_edge_when_undoped_eV": 0.223, "change_eV": -0.011}], "free_holes": {"with_the_dopant": {"fermi_level_below_the_valence_edge_eV": 0.185, "fermi_level_below_the_conduction_edge_eV": 1.354, "optical_mass_in_electron_masses": 0.863, "unscreened_plasma_energy_eV": 0.718}, "undoped_in_a_uniform_background": {"gap_change_eV": 0.001, "fermi_level_below_the_valence_edge_eV": 0.207, "optical_mass_in_electron_masses": 0.827, "unscreened_plasma_energy_eV": 0.733}, "undoped_with_rigid_bands": {"fermi_level_below_the_valence_edge_eV": 0.207, "optical_mass_in_electron_masses": 0.827, "optical_mass_by_axis": {"across c": 0.801, "along c": 0.882}, "unscreened_plasma_energy_eV": 0.734, "states_at_the_fermi_level_per_eV_cm3": 2.4e+21}}, "band_at_the_fermi_surface": {"slope_over_the_undoped_band's": 0.96, "at_each_pair_of_k_points": [0.96, 0.96, 0.96, 0.96], "with_only_the_seven_nearest_put_down_to_the_array": 0.92, "with_the_array's_own_slowing": 0.78, "weight_kept_percent": 83, "on_the_dopant_percent": 3.0, "mostly_in_its_shell": "p", "on_the_replaced_atom_when_undoped_percent": 0.3}}, "no_result": {"HSE06": "It wasn't run in this cell."}, "agreement": "The methods agree on the number of free carriers. At the undoped lattice the gap narrows in r²SCAN, TASK and LAK. Against the rigid bands', the optical mass changes by no more than 8% in r²SCAN, TASK and LAK."}, "run_times": ["PBEsol relaxation of a doped cell in VASP, 6 runs (72 atoms): 374 to 1,446 s each on 8 vCPUs (AMD EPYC, Intel Xeon).", "r²SCAN+rVV10 relaxation of a doped cell in VASP, 3 runs (72 to 150 atoms): 1,618 to 4,333 s each on 32 vCPUs (AMD EPYC, Intel Xeon).", "r²SCAN bands of the doped cell in VASP (150 atoms): 4,213 s on 32 vCPUs (AMD EPYC).", "r²SCAN bands of the undoped cell in VASP (150 atoms): 2,449 s on 32 vCPUs (Intel Xeon).", "r²SCAN bands of the undoped cell with carriers in a uniform background in VASP (150 atoms): 2,954 s on 32 vCPUs (AMD EPYC).", "TASK bands of the doped cell in VASP (150 atoms): 3,359 s on 32 vCPUs (AMD EPYC).", "TASK bands of the undoped cell in VASP (150 atoms): 2,541 s on 32 vCPUs (AMD EPYC).", "TASK bands of the undoped cell with carriers in a uniform background in VASP (150 atoms): 3,288 s on 32 vCPUs (Intel Xeon).", "LAK bands of the doped cell in VASP (150 atoms): 2,822 s on 32 vCPUs (AMD EPYC).", "LAK bands of the undoped cell in VASP (150 atoms): 2,199 s on 32 vCPUs (Intel Xeon).", "LAK bands of the undoped cell with carriers in a uniform background in VASP (150 atoms): 2,457 s on 32 vCPUs (AMD EPYC).", "r²SCAN+rVV10 stress of the doped cell in VASP (150 atoms): 2,890 s on 32 vCPUs (AMD EPYC).", "r²SCAN+rVV10 stress of the undoped cell in VASP (150 atoms): 2,980 s on 32 vCPUs (AMD EPYC)."]}